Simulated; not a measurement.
{"formula": "CsCuAlF6", "space_group": "Pnma", "property": "altermagnetism and spin splitting", "method": {"name": "r²SCAN+U (U = 3 eV on Cu)", "program": "dft", "known_error": "Its classing of a given order agreed with a second analysis for all 137 antiferromagnets in our tests, so it is as sure as the calculated order and structure."}, "notes": ["The remaining notes are on the crystal's structure and ground state.", "In our tests on five chlorides and bromides, the gap in r²SCAN with a U was up to 1.5 eV too narrow. We have tested no fluoride, whose gap may be several eV too narrow.", "r²SCAN+U can choose the wrong magnetic order, or give one to a crystal that really has none."], "caution": "Some of these results are doubtful; see the notes after them.", "structure": {"cell": {"a": 6.992, "b": 7.141, "c": 10.173}, "sites": [["Cs", "4c", 0.0114, 0.25, 0.3711], ["Cu", "4c", 0.2215, 0.25, 0.743], ["Al", "4a", 0, 0, 0], ["F", "4c", 0.0355, 0.25, 0.0381], ["F", "4c", 0.4669, 0.25, 0.8236], ["F", "8d", 0.1499, 0.0208, 0.8577], ["F", "8d", 0.2064, 0.553, 0.0975]], "relaxed_in": "r²SCAN+U (U = 3 eV on Cu)", "starting_structure": "a calculated one from the Materials Project"}, "values": {"is_altermagnet": false, "largest_spin_moment_within_a_sphere_μB": 0.82, "best_other_order_less_best_altermagnet_meV_per_magnetic_atom": 0.0}, "ground_state": {"method": "r²SCAN+U", "program": "dft", "energy_above_hull_meV_per_atom": 0, "magnetic_order": "antiferromagnetic"}, "notes_on_the_results": {"notes": ["In the calculated order, spins are opposed in all of the Cu–Cu pairs at 3.50 Å. The real crystal's pattern can be another.", "It isn't an altermagnet, since an inversion takes one spin's atoms to the other's, which makes the two spins' bands the same at every k-point. Of the orders that were searched, the best altermagnet lies within 0.5 meV per Cu of it, which is too close to rank. That compares the best order of each sort on the structure and k-points of the search's rougher runs, and so leaves out what each gains by relaxing."]}}